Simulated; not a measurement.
{"formula": "AgAlSe2", "space_group": "I-42d", "property": "relaxed structure and ground state", "method": {"name": "r²SCAN", "program": "ABINIT 10.8.3", "in_general": "The crystal is relaxed with density functional theory in ABINIT, a plane-wave PAW code, using r²SCAN, a meta-GGA functional, with spin. DFT starts from a learned potential's guess (PET-MAD or PET-OMat) where that lies near the starting structure, and from the starting structure too where the guess goes far. A few collinear magnetic orders are tried wherever a moment survives, and the relaxation keeps the starting symmetry unless such an order lowers it. All this is at 0 K, for perfectly ordered crystals, without zero-point energy, spin–orbit coupling, a Hubbard U or long-range dispersion forces. ABINIT's PAW files are the JTH set, which was made with PBE."}, "values": {"volume_Å3_per_atom": 24.58, "density_g_per_cm3": 4.94, "formation_energy_eV_per_atom": -0.737, "band_gap_eV": 1.76, "least_direct_gap_eV": 1.76, "magnetic_order": "none"}, "structure": {"cell": {"a": 6.002, "c": 10.917}, "sites": [["Ag", "4a", 0, 0, 0], ["Al", "4b", 0, 0, 0.5], ["Se", "8d", 0.2874, 0.25, 0.125]], "relaxed_in": "r²SCAN", "starting_structure": "a measured one from the Crystallography Open Database", "before_relaxation": {"space_group": "I-42d", "cell": {"a": 5.956, "c": 10.75}, "sites": [["Ag", "4a", 0, 0, 0], ["Al", "4b", 0, 0, 0.5], ["Se", "8d", 0.27, 0.25, 0.125]]}}, "measured": ["Measured at an unlisted temperature: a = 5.956 Å and c = 10.750 Å (Hahn et al., Zeitschrift für anorganische und allgemeine Chemie, 1953; COD 1509160). The relaxed volume is 3.1% larger. In the measured cell, the relaxed fractional coordinates put every atom within 0.11 Å of its measured place."], "notes_on_the_results": {"notes": ["Relaxed AgAlSe₂: space group I-42d, 8 atoms in the primitive cell, 24.58 Å³ per atom, 4.94 g/cm³", "Neighbours: Ag has 4 Se at 2.66 Å [AgSe₄ tetrahedron, angles 105 to 118°]. Al has 4 Se at 2.40 Å [AlSe₄ tetrahedron]. Se has 2 Al at 2.40 Å (116° apart) and 2 Ag at 2.66 Å.", "Formation energy: −0.737 eV per atom, from fcc Ag (space group Fm-3m), fcc Al (space group Fm-3m) and trigonal Se (space group P3_121).", "Magnetism: no moments survive from a start with parallel spins.", "Band gap (r²SCAN): 1.76 eV, direct, at Γ."]}, "run_times": {"this_calculation": ["ABINIT, r²SCAN single point, 2 runs (8 atoms): 1.7 min (3×3×3 k-mesh, spin-polarised, light settings) and 2.3 min (5×5×5 k-mesh) on 16 vCPUs (Intel Xeon).", "The learned potential PET-OMat, finite-difference Hessian to precondition DFT's relaxation (8 atoms): 17 s on 4 vCPUs (Intel Xeon).", "ABINIT, r²SCAN relaxation (8 atoms, 3×3×3 k-mesh, 3 steps): 3.5 min on 16 vCPUs (Intel Xeon).", "ABINIT, r²SCAN single point with band energies (8 atoms, 75 k-points, bands at 52 k-points): 2.6 min on 16 vCPUs (Intel Xeon).", "Together these used 2.7 vCPU-hours."]}}